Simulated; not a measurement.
{"formula": "BaCoPuO6", "space_group": "P-31c", "property": "refractive index and optical absorption", "method": {"name": "r²SCAN+U by independent particles, moved to HSE06's gap, without excitons, local fields, phonons or spin–orbit coupling", "program": "dft", "known_error": "In our test on pyrite, in which so large a shift was set by d levels, this method put the edge of absorption over 1 eV too high."}, "notes": ["In a magnet one shift for all transitions is crude, and those within an ion's own shell, which colour many such crystals, are missing. With Pu, spin–orbit coupling could lower the edge by anything from almost nothing to about 1.2 eV, and no value from this spectrum is corrected for that. If p, d or f levels of Pu form a band edge, spin–orbit coupling mixes them, which can brighten a weak or forbidden transition, though not one that parity forbids. r²SCAN+U misplaces the f levels of Pu, so the transitions from or to them are unreliable.", "Spin–orbit coupling, which is left out, splits a partly filled f shell, and may change the gap and this spectrum markedly.", "The onsets share the error of HSE06's gap. We have no test on such magnets, and in our tests on four magnetic dioxides of actinides HSE06 missed the measured gap by 0.3 eV on average.", "The remaining notes are on the crystal's structure and ground state.", "A partly filled 5f shell has several states in r²SCAN, and a calculation can end in one that is up to 0.1 eV per atom above the lowest, with another gap and another ranking of the magnetic orders.", "r²SCAN puts the filled 5f levels of plutonium too high and the empty ones too low, so the real gap may be much wider than r²SCAN's, as it was by 1.5 to 2 eV in our tests of three dioxides.", "With spin–orbit coupling a gap in r²SCAN+U is usually too narrow, so it needn't be nearer the real one than the gap without.", "r²SCAN+U can choose the wrong magnetic order, or give one to a crystal that really has none."], "caution": "Some of these results are doubtful; see the notes after them.", "values": {"refractive_index_at_long_wavelengths": 2.24, "electronic_permittivity": 5.03, "refractive_index_at_589_nm": 2.4, "refractive_index_at_589_nm_by_polarisation": {"across c": 2.48, "along c": 2.22}, "birefringence_at_long_wavelengths": 0.205, "birefringence_at_589_nm": 0.261, "abbe_number": null, "onset_of_direct_absorption_at_1_per_μm_eV": 2.67, "onset_above_band_gap_eV": 0.18, "onset_of_direct_absorption_at_10_per_μm_eV": 2.96, "direct_absorption_at_589_nm_per_μm": 0, "efficiency_of_an_ideal_solar_cell_0.5_μm_thick_by_direct_absorption_percent": 9.5}, "structure": {"cell": {"a": 5.14, "c": 11.853}, "sites": [["Ba", "2b", 0, 0, 0], ["Co", "2c", "1/3", "2/3", 0.25], ["Pu", "2d", "2/3", "1/3", 0.25], ["O", "12i", 0.0121, 0.376, 0.1575]], "relaxed_in": "r²SCAN+U (U = 2.3 eV on Co)", "starting_structure": "a calculated one from the Alexandria database"}, "ground_state": {"method": "r²SCAN+U", "program": "dft", "energy_above_hull_meV_per_atom": 91, "magnetic_order": "ferromagnetic", "kind_of_order_is_decided_in_this_method": false}, "notes_on_the_results": {"notes": ["The shift to HSE06's gap, of 1.11 eV, is probably set by d or f levels. It would then be false for the other transitions, and this spectrum far from the real one.", "Every transition is moved up by 1.11 eV, which makes the least direct gap 2.52 eV, as in HSE06. The band gap in HSE06 is 2.49 eV, and without phonons nothing is absorbed between the two.", "The transition across r²SCAN+U's least direct gap, at Γ, is weak: its Kane energy 2|p|²/m is 0.02 eV, as a mean over polarisations (0.01 across c and 0.03 along c). Several states lie at each end, and the Kane energy is summed over those at one end. The first transition at that point whose mean Kane energy is 1 eV or more lies 1.65 eV higher.", "The polarisations' onsets lie close together: their spread, from where one reaches 1 per μm to where all do, is 0.04 eV.", "Up to 10 eV, the mean ε₂, smoothed by 0.1 eV, has peaks of 6.0 at 4.5 eV, 6.1 at 5.5 eV and 4.4 at 8.1 eV.", "The mean index rises by 0.1955 from 656 to 486 nm, for an Abbe number of 7.1, which doesn't count, since the crystal absorbs at or near those wavelengths.", "Sunlight (AM1.5G) offers 6.3 mA/cm² above the band gap of 2.49 eV, of which a film 500 nm thick on a mirror, with no reflection at its front, absorbs 4.7. With only the radiative loss of a perfect absorber with that gap, a film's efficiency would be 9.5%.", "If this gap lies between the filled and the empty d levels of Co, HSE06 may overstate it, since in pyrite it sets such levels over 1 eV farther apart than GW does (Zhang and Jiang, 2021, Front. Chem. 9, 747972). The onsets would then be too high, and the index too low.", "The remaining notes are on the crystal's structure and ground state.", "The ground state's moments on plutonium are the spins alone, without the orbital moments that spin–orbit coupling brings. The real moments on plutonium, and their order, may be quite different, or they may vanish.", "The magnetic order is undecided, since the lowest states are too close to rank with confidence."]}, "run_times": {"this_property": ["HSE06 single point, 2 runs (18 atoms, 32 k-points, spin-polarised): 3.4 to 3.9 min each on 16 vCPUs (Intel Xeon).", "PBEsol+U single point, 2 runs (18 atoms, 12 k-points, spin-polarised): 27 to 28 s each on 4 vCPUs (Intel Xeon).", "PBEsol+U search for the lowest filling of the orbitals (18 atoms, 12 k-points, spin-polarised, light settings): 3.5 min on 4 vCPUs (Intel Xeon).", "r²SCAN+U single point with independent-particle optics, 2 runs (18 atoms, 256 k-points, spin-polarised): 6.8 min (1 k-point for the optics, 68 empty bands) and 30 min (101 empty bands, k·p interpolation between the k-points) on 16 vCPUs (Intel Xeon).", "Together these used 12 vCPU-hours."]}}